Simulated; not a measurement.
{"formula": "FeRh2Pt8", "space_group": "C2/m", "property": "magnetocrystalline anisotropy and orbital moments", "method": {"name": "r²SCAN with spin–orbit coupling, in the projected form, by second variation, summed by tetrahedra", "program": "dft", "known_error": "On 20 ferromagnetic metals in our tests, given their measured structures and orders, it had the measured easy direction for 16 and the anisotropy constant within a factor of two for 10, but another order can reverse its sign. r²SCAN has no unique form for spins that can tilt. On 60 random magnets with small cells, in the DFT code but with smearing, older PAW data and coarser k-meshes, the spin–orbit part in its multicollinear form, which we trust less, differed from the projected form's by a median of 21%, and had the other sign for 6. In the projected form, second variation came within 10% of self-consistent runs for 56 of the 58 of those that had both."}, "notes": ["The anisotropy field is 2K/M, the magnetic hardness is √(K/μ₀M²), and the bound on the energy product is for a coercivity as large as that field.", "With so heavy an element, second variation can be a third off a self-consistent result.", "The anisotropy is for 0 K, and includes the dipolar energy. We haven't tested the orbital moments against measurements.", "An element's sites are numbered as they come in the structure.", "The remaining notes are on the crystal's structure and ground state.", "r²SCAN puts the magnetic metals Cr, Fe and Co too low in energy beside many of their compounds, so one that has been made can seem unstable, most of all where that element is among its competing phases.", "The magnetic orders were compared without spin–orbit coupling, which is strong on Rh, and can change which is lowest.", "r²SCAN can give a metal moments that are too large, or that the real one lacks, and can choose the wrong order."], "values": {"anisotropy_constant_MJ_per_m3": 1.9, "anisotropy_energy_meV_per_magnetic_atom": 1.9, "easy_axis": "b", "hard_axis": "[3 0 −2]", "direction_is_clear_of_the_k_point_error": true, "anisotropy_field_T": 8.9, "magnetic_hardness_parameter": 2.89, "bound_on_the_energy_product_kJ_per_m3": 57, "spin_magnetisation_T": 0.53, "orbital_moments_μB": {"spins along b": {"Fe": 0.073, "Rh": 0.03, "Pt1": 0.077, "Pt2": 0.063, "Pt3": 0.062, "Pt4": 0.049}, "spins along [0.23 0 1]": {"Fe": 0.072, "Rh": 0.028, "Pt1": 0.073, "Pt2": 0.061, "Pt3": 0.068, "Pt4": 0.059}}}, "structure": {"cell": {"a": 14.056, "b": 3.898, "c": 6.175, "beta": 105.4}, "sites": [["Fe", "2a", 0, 0, 0], ["Rh", "4i", 0.2763, 0, 0.3697], ["Pt", "4i", 0.0921, 0, 0.4435], ["Pt", "4i", 0.1809, 0, 0.9136], ["Pt", "4i", 0.3654, 0, 0.8197], ["Pt", "4i", 0.4544, 0, 0.27]], "relaxed_in": "r²SCAN", "starting_structure": "a calculated one from the Alexandria database"}, "ground_state": {"method": "r²SCAN", "program": "dft", "energy_above_hull_meV_per_atom": 15, "magnetic_order": "ferromagnetic"}, "notes_on_the_results": {"notes": ["Spin–orbit coupling is added to the collinear state by second variation. In r²SCAN the spin moments within atomic spheres are Fe 3.54, Rh 0.78, Pt1 0.37, Pt2 0.30, Pt3 0.35, Pt4 0.30 μB. The magnetic atoms are taken to be those of Fe.", "The easiest direction is b. Spins along [0.23 0 1] cost 1.93 meV per magnetic atom more, and along [3 0 −2], the hardest, 3.23. The barrier between the first two is K = 1.90 MJ/m³, to within about 0.19 from the k-points and how they are summed.", "In meV per magnetic atom, the energy along [0.23 0 1] less that along b is made of +1.52 from spin–orbit coupling in second variation with smearing, +0.39 from removing the smearing and +0.01 from the dipolar fields between the atoms (without a sample's shape). Half the change in each element's spin–orbit energy is Fe +0.17, Rh −0.10, Pt +0.92. That splits what two elements cause together equally between them, and would add up to the first part if second order were exact. Here the shares add up to +0.99, which is far from it, so they are at best a rough guide to which element causes the anisotropy.", "Orbital moments are means over a site's atoms, projected on orthogonalised (Löwdin) atomic orbitals, in second variation, and positive where parallel to the atom's spin.", "The dipolar part is summed over the spin density of the run without spin–orbit coupling. It leaves out each atom's field on itself, taking an atom to be all the points that lie nearest to it.", "In its projected form, r²SCAN sees the spin density only along the direction that is being tested, so a tilt of the spins away from that direction has no exchange field.", "The finest k-mesh has 7,290 points. The directions' energies are summed on it by tetrahedra, which have no smearing but converge more slowly with the k-mesh. The density, the spin and orbital moments and the elements' shares have a Gaussian smearing of 0.1 eV. The PAW data and the cutoff, of 627 eV, are the defaults of the DFT code."]}, "run_times": {"this_property": ["r²SCAN single point (11 atoms, 270 k-points, spin-polarised): 48 s on 8 vCPUs (Intel Xeon).", "NumPy and SciPy, dipolar sum over the spin density: 6 s on 8 vCPUs (Intel Xeon).", "r²SCAN single point with force-theorem magnetic anisotropy, continued from the converged state, 2 runs (11 atoms, 270 k-points, spin-polarised): 6.9 min (2,160-point k-mesh for the non-self-consistent bands) and 16 min (7,290-point k-mesh for the non-self-consistent bands) on 8 vCPUs (Intel Xeon).", "Together these used 3.2 vCPU-hours."]}}